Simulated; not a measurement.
{"formula": "Ti2FeRh5B2", "space_group": "P4/mbm", "property": "electric field gradients and quadrupole couplings", "method": {"name": "r²SCAN", "program": "dft", "known_error": "In our tests on 74 crystals, none a known magnet or with a U, 83 quadrupole couplings lay typically 10% from the measured ones, but small ones can be far off, and in four salts with nearly degenerate d orbitals Fe's Mössbauer splittings were mostly 1.6 to 3 times too large."}, "notes": ["The gradients are for atoms at rest. Vzz is the tensor's principal value of largest size. A coupling is the size of eQVzz/h, for the isotope's tabulated quadrupole moment Q (Stone, IAEA, INDC(NDS)-0833, 2021). A site's number counts its element's sites in the structure's order.", "The gradients are those of the magnetic state, whose order, uneven filling of the orbitals or slight distortion can give a site a gradient or an asymmetry that the structure's symmetry forbids. Where it makes a site's atoms differ, the largest is given. An NQR line leaves out the hyperfine field of that order, which would split it.", "The remaining notes are on the crystal's structure and ground state.", "r²SCAN puts the magnetic metals Cr, Fe and Co too low in energy beside many of their compounds, so one that has been made can seem unstable, most of all where that element is among its competing phases.", "r²SCAN can give a metal moments that are too large, or that the real one lacks, and can choose the wrong order."], "caution": "Some of these results are doubtful; see the notes after them.", "structure": {"cell": {"a": 9.123, "c": 3.013}, "sites": [["Ti", "4g", 0.176, 0.676, 0], ["Fe", "2a", 0, 0, 0], ["Rh", "2c", 0, 0.5, 0.5], ["Rh", "8j", 0.0718, 0.2153, 0.5], ["B", "4g", 0.3747, 0.8747, 0]], "relaxed_in": "r²SCAN", "starting_structure": "a calculated one from the Materials Project"}, "values": {"sites": {"Ti": {"Vzz_1e21_V_per_m2": 2.64, "asymmetry": 0.72, "isotope": "49Ti", "quadrupole_coupling_size_MHz": 15.8, "highest_NQR_line_MHz": 3.19}, "Fe": {"Vzz_1e21_V_per_m2": 4.53, "asymmetry": 0.0}, "Rh1": {"Vzz_1e21_V_per_m2": -4.84, "asymmetry": 0.02}, "Rh2": {"Vzz_1e21_V_per_m2": -2.01, "asymmetry": 0.12}, "B": {"Vzz_1e21_V_per_m2": -0.38, "asymmetry": 0.63, "Vzz_axis": "along c", "isotope": "11B", "quadrupole_coupling_size_MHz": 0.371, "highest_NQR_line_MHz": 0.198}}}, "ground_state": {"method": "r²SCAN", "program": "dft", "energy_above_hull_meV_per_atom": 63, "magnetic_order": "ferromagnetic"}, "notes_on_the_results": {"notes": ["By Löwdin's projections, B's p orbital along the axis of Vzz holds 0.89 electrons, and the two across it 0.89 each on average. These counts move charge from anions to cations, so they compare only between sites with like neighbours, and to about 0.03 electron. In our tests an imbalance of under 0.2 electron followed the gradient poorly.", "At Ti, Fe, Rh1 and Rh2, a coarser mesh of k-points may change the gradient by up to a quarter, or by 0.04 × 10²¹ V/m² where it is small."]}, "run_times": {"this_property": ["r²SCAN single point with electric field gradients, 2 runs (20 atoms, spin-polarised): 50 s (352 k-points) and 77 s (700 k-points) on 16 vCPUs (AMD EPYC).", "r²SCAN single point (20 atoms, 352 k-points, spin-polarised): 40 s on 16 vCPUs (AMD EPYC).", "Together these used 45 vCPU-minutes."]}}